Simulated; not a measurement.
{"material": "amorphous Hf₆₀Al₄₀ oxynitride with 50% N", "nominal_atomic_percent": {"Al": 16.39, "Hf": 24.59, "N": 29.51, "O": 29.51}, "how_its_cells_were_made": "The learned potential PET-MAD-S 1.6 cooled 6 melts of about 100 atoms (starting temperature 4100 to 4500 K) at 91 to 99 K/ps, with its pressure corrected to DFT's, to 45% of their starting temperature, and then to 300 K in a few ps. VASP, in r²SCAN+rVV10 without spin, then relaxed each glass's atoms and volume at 0 K. Springs kept the hot anions from pairing. So fast a quench leaves more disorder than a real glass has, and the composition may really crystallise or unmix.", "cell": "Number 4 of 6. One cell's values scatter about the glass's.", "atoms_in_the_cell": {"Al": 17, "Hf": 24, "N": 29, "O": 30}, "structure": {"method": "A learned potential's quench, last relaxed in r²SCAN+rVV10 by our DFT code.", "cubic_cell_side_angstrom": 10.685, "positions_angstrom": {"Al": [[5.31, 0.97, 4.67], [0.4, 0.83, 9.3], [10.38, 8.51, 9.91], [9.13, 7.98, 7.69], [1.15, 3.39, 1.86], [8.58, 7.2, 5.23], [2.87, 10.16, 5.37], [7.97, 1.53, 9.61], [1.8, 0.64, 3.04], [3.81, 6.85, 3.25], [9.95, 3.07, 8.7], [5.61, 8.53, 5.5], [0.11, 5.79, 7.21], [5.21, 3.83, 6.63], [9.76, 2.41, 3.73], [2.02, 9.43, 7.92], [0.2, 2.77, 6.18]], "Hf": [[5.25, 3.41, 9.57], [6.95, 9.23, 10.39], [7.34, 9.44, 2.75], [3.4, 3.01, 4.53], [6.22, 6.86, 7.92], [3.8, 7.89, 10.4], [4.02, 3.99, 1.66], [8.75, 10.5, 5.3], [6.83, 4.41, 3.53], [6.14, 6.26, 0.97], [6.31, 1.7, 1.81], [4.1, 9.75, 2.5], [0.76, 8.2, 5.06], [1.15, 8.54, 1.94], [9.2, 6.63, 1.92], [8.94, 3.68, 0.87], [0.99, 5.58, 10.41], [7.9, 4.4, 7.04], [9.58, 0.54, 1.47], [5.82, 0.24, 7.4], [3.78, 0.54, 10.42], [2.66, 2.05, 7.79], [3.05, 6.34, 6.29], [0.7, 5.39, 3.81]], "N": [[5.84, 0.12, 3.12], [10.52, 4.75, 1.85], [0.0, 7.38, 3.2], [2.35, 4.01, 3.11], [8.08, 6.59, 6.99], [0.08, 7.25, 0.52], [9.62, 8.79, 6.07], [2.28, 8.36, 6.47], [5.77, 7.5, 9.83], [6.84, 3.99, 5.49], [0.48, 2.02, 7.89], [3.36, 0.88, 4.06], [1.58, 9.66, 3.88], [7.59, 7.95, 1.34], [4.83, 4.96, 0.07], [5.3, 2.97, 3.23], [0.41, 1.78, 2.51], [4.98, 9.68, 0.63], [4.63, 1.25, 8.72], [9.7, 1.7, 10.28], [7.74, 5.17, 1.28], [5.18, 5.7, 2.73], [3.09, 7.79, 1.74], [4.56, 2.21, 0.7], [2.34, 6.54, 4.42], [8.25, 2.67, 2.62], [9.06, 10.33, 3.34], [6.19, 4.74, 8.09], [7.62, 0.1, 0.99]], "O": [[0.48, 9.76, 8.81], [2.05, 1.27, 9.71], [7.2, 0.14, 8.91], [10.63, 9.77, 0.66], [7.28, 8.55, 4.72], [4.69, 8.29, 3.9], [10.44, 6.32, 5.56], [10.47, 3.76, 4.63], [4.99, 7.04, 6.35], [7.1, 2.72, 10.6], [3.12, 9.37, 9.28], [10.0, 4.2, 7.16], [8.27, 6.12, 3.83], [8.69, 8.62, 9.29], [2.46, 10.58, 1.53], [2.44, 0.2, 6.94], [6.32, 8.93, 7.28], [10.53, 7.09, 8.4], [4.06, 4.64, 5.57], [2.1, 4.0, 0.48], [8.25, 2.66, 8.21], [1.74, 5.34, 7.33], [2.5, 6.62, 9.67], [10.07, 4.45, 9.8], [9.85, 1.5, 5.33], [3.89, 3.65, 8.04], [1.96, 2.75, 5.91], [4.7, 10.1, 5.73], [6.96, 0.68, 5.72], [4.82, 2.08, 6.08]]}}, "density": {"method": "The volume that VASP's r²SCAN+rVV10 gave after the learned potential's quench.", "known_error": "It was 4% from the measured density (root mean square) in 45 oxide glasses and dense films.", "g_per_cm3": 7.66}, "thermal_conductivity": {"method": "Calculated by the harmonic theory of Allen and Feldman, in r²SCAN+rVV10 without spin, by our plane-wave PAW DFT code. That relaxed the cell's atoms again at its volume, to 0.003 eV/Å, and found its force constants by perturbation theory, at 500 eV and Γ. They were interpolated to 4×4×4 wavevectors, with the long-ranged forces of the Born charges. A mode's diffusivity sums its couplings to the others by the heat flux, and we gave that sum's delta function a Gaussian's standard deviation of 1.3 meV, which is four spacings of the lower half of the modes. The modes have Bose–Einstein statistics, and the structure is frozen at every temperature. Anharmonicity, the long free paths of sound waves, any electrons' heat and a film's interfaces are left out.", "known_error": "It usually reads low, and it failed its check on films. For about 55 bulk oxide glasses at room temperature, it gave a median 0.8 of the measured value, and 0.65 to 1.1 for eight in ten. About a quarter of those were measured as diffusivities, which we multiplied by our own heat capacities. For 19 oxide and nitride films the median was 0.8 too, but that range was 0.5 to 1.6, and it predicted the changes between one laboratory's films no better than assuming none. In–Zn and In–Ga–Zn oxides read 0.45 to 0.75, and no oxide of Hf or Zr could be checked. Other temperatures are nearly unchecked, and the cold values can be much lower still, as Si₃N₄'s was at 100 K.", "at_300_k_w_per_m_k": 0.763, "along_x_y_and_z_at_300_k_w_per_m_k": [0.742, 0.797, 0.75], "by_temperature_w_per_m_k": {"100 K": 0.344, "150 K": 0.486, "200 K": 0.603, "250 K": 0.694, "300 K": 0.763, "400 K": 0.853, "500 K": 0.905, "600 K": 0.937}}, "dielectric_response": {"method": "Perturbation theory in r²SCAN+rVV10 by our DFT code, on a shifted 2×2×2 mesh, with the ions' part from the harmonic modes at Γ. One soft mode can dominate that part in a cell.", "known_error": "These weren't themselves checked against measurements. In 356 oxide cells both constants were a median 2% above those of a method in VASP, whose static constant erred by about 25% against measured oxides. That one was 1.6 to 1.8 times too high for five of nine films with much La or Zr, and only 0.4 to 0.6 of the four highest measured constants, those of Nb₂O₅, SrTa₂O₆, LaLuO₃ and a bismuth borate.", "electronic_dielectric_constant": 5.08, "static_dielectric_constant": 18.3, "mean_born_charges_e": {"Al": 2.96, "Hf": 4.56, "N": -3.01, "O": -2.41}}, "run_times": ["r²SCAN+rVV10 relaxation, perturbation theory with a field and Allen–Feldman sums in our DFT code (100 atoms): 729 s on 16 vCPUs (AMD EPYC)."]}